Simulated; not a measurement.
{"subject": "A step of wet etching: the Si–Si bond of Si(SiH₃)₂(OH)–SiH₃, attacked in water by HF with H₃O⁺, with 3 further water molecules", "context": "The cluster is a free molecule that stands for one site of silicon, with no lattice to hold it. The etchant is met in acidified HF. Clusters and etchants are crossed systematically, so this needn't be a workable etch, and one step's rate isn't a film's etch rate.", "cluster_smiles": "O[Si:1]([SiH3])([SiH3])[SiH3:2]", "etchant_smiles": "[FH:3].[OH3+]", "numbered_atoms": "1 is the centre, 2 leaves it, and 3 or an atom like it attacks. Protons on N, O, S and halogens are free to move, so the names are of the starting forms.", "total_charge": 1, "method": {"search": "A learned potential (OrbMol-v2), with a correction for the solvent that we fitted to DFT, searched at random for the complexes, intermediates and saddles, with protons passing directly or by way of the other molecules. It kept only paths on which the named etchant breaks the named bond, though a water may bind the centre too, and which leave the cluster's other bonds whole. So an attack by another of the molecules, on another bond or on a capping group may be faster. Most of that search ran on a quicker network that we taught to copy the potential, which then refined the lowest. All structures are closed shells, so no path by way of radicals, or of the solid's own electrons and holes, was searched.", "structures_and_vibrations": "B3LYP-D4 in PySCF, in a C-PCM continuum of water with SMD's radii (but at least 2 Å for metals), then converged the lowest candidates, followed each saddle downhill to both its ends by relaxations in short steps, and gave the vibrations, by differences of its forces. Its basis is def2-SVP on H to F, and def2-TZVP on heavier atoms without the main groups' f functions, with diffuse functions on N, chalcogens and halogens. Every structure, vibration and energy here is from DFT or beyond. ", "energies": "Final energies are single points by PySCF, in the def2-TZVPD basis with density fitting, in SMD's continuum of water at 25 °C, with SMD18's radii for Br and I and at least 2 Å for each metal. Elements past Kr have def2's scalar-relativistic core potentials, and there is no other relativity, no spin–orbit coupling and no counterpoise correction. The second continuum is C-PCM, with 1.2 times the van der Waals radii (1.32 Å for H, and at least 2.4 Å for metals) and no surface tensions. The values in a vacuum are on the same structures. There most ions with two or more negative charges don't bind their last electrons, which only the basis holds in. CCSD(T) is a composite estimate of its basis limit in a vacuum, with ωB97M-V's solvation energy added: Hartree–Fock in quadruple zeta, MP2's correlation extrapolated from triple and quadruple zeta (both by PySCF), and Psi4's DLPNO-CCSD(T) less its local MP2 in triple zeta, with its normal cut-offs, but for a tight one on pairs and looser ones on triples. The bases are jun-cc-pV(n+d)Z for H, B to F and Al to Cl, cc-pwCVnZ for the d block, and aug-cc-pwCVnZ less its highest diffuse shell for the heavier p block, with core potentials from Cu on. The d block's outer cores and the heavier p block's d shells are correlated, and other cores are frozen. On 14 small reactions of ours, the local approximation was 0.014 eV (0.6% of their mean size) from canonical CCSD(T) on average, and at most 0.04 eV (3%), and bound every complex a little too weakly.", "charges_and_bond_orders": "Charges, Wiberg's bond orders (both in intrinsic atomic orbitals) and frontier levels are ωB97M-V's in SMD. Atoms are numbered by their lines in that point's own structure, and angles are in degrees.", "free_energies": "A free energy adds to each method's energy the zero-point and thermal terms of a rigid rotor and harmonic oscillator, with Grimme's free-rotor entropy for soft modes, at 1 mol/L. Each state is the lowest arrangement that was found for it, with no symmetry number or entropy of conformers, so values are for one bond. Changes of conformer and of hydrogen bonds, the moves of protons away from an intermediate's centre or within the reactants' and products' complexes, and a metal's uptake of water are all taken to be fast.", "barriers_and_rates": "The barrier is the largest rise in free energy along the path, from the separate reactants, their complex, or any intermediate that is reached before that rise's top. B3LYP-D4, with estimated thermal terms, judges which minima off the path are so reached. But where such a minimum seemed deep enough to raise the barrier, and its way in lay within about 30 kJ/mol of that top, ωB97M-V at 25 °C settles it for all methods. Every method's barrier is along the path that is lowest by ωB97M-V, which needn't be its own lowest. Rates are Eyring's, with no tunnelling or recrossing. The continuum is that of pure water at 25 °C at every temperature, which is a rough stand-in for a hot or concentrated bath, and its own entropy is counted in the energy. Bringing molecules together costs a gas's entropy here, so a barrier from the separate reactants probably grows too fast with temperature, by roughly 15 kJ/mol in 100 K, and these rates give no reliable activation energy."}, "known_errors": "These calculations missed their check against measurements, in every method. On 31 measured rates of molecules in water, ωB97M-V's barriers are 13 kJ/mol (17%) off on average, which is over a hundredfold in rate. It orders 49 of 53 clearly different pairs of molecules' rates rightly, but its differences are about as far off as the measured ones are large. Against 19 etch rates of Si, Ge and their compounds, each taken as one site's barrier, it's 27 kJ/mol (30%) off, and orders only 16 of 21 clear pairs rightly, so it doesn't predict selectivities. Its 22 activation energies are 30 kJ/mol (51%) too low on average. No molecule tested an oxidation, fluoride's attack on Si, or any bond of Si or Ge but Si–O, and nothing tested HfO₂, ZrO₂, a low-k film or any III–V compound but AlN. For Si–Si and Si–H bonds, ωB97M-V's barriers are 4 kJ/mol (5%) off on average against five etch rates of silicon, in baths with no oxidant. In our own tests, three new searches in place of the one, with an earlier and less thorough way of following them up, moved 102 barriers by 4 kJ/mol (6%) on average, 13 of them by over 10, and by at most 26. Converging and vibrating the structures again in a triple-zeta basis on every atom moved 21 smaller cases' barriers by 1.2 kJ/mol (1.4%) on average, and by at most 4. The forces leave out the grid's response. Adding it, on a finer grid, moved 34 structures' free energies by 0.3 kJ/mol on average (0.4% of a typical barrier), and by at most 3.", "separate_reactants": {"about": "The zero of every level is the cluster alone at 1 mol/L, and the etchant together with its waters at 1 mol/L, each in the continuum. That leaves out the coming together of HF and H₃O⁺ from a dilute bath, whose free energy is +21 kJ/mol by ωB97M-V at 1 mol/L, from three waters round each.", "cluster": {"centre": "Si2", "centre's_charge": 0.52, "centre's_neighbours": [{"atoms": "Si2–Si5", "group": "SiH₃, which leaves", "length_ang": 2.355, "bond_order": 0.95, "charge": 0.36}, {"atoms": "Si2–O1", "group": "OH", "length_ang": 1.682, "bond_order": 0.74, "charge": -0.9, "hydrogen_bonds_accepted": 0, "angle_from_the_leaving_atom": 111}, {"atoms": "Si2–Si3", "group": "SiH₃", "length_ang": 2.348, "bond_order": 0.97, "charge": 0.39, "angle_from_the_leaving_atom": 110}, {"atoms": "Si2–Si4", "group": "SiH₃", "length_ang": 2.355, "bond_order": 0.95, "charge": 0.36, "angle_from_the_leaving_atom": 109}], "highest_filled_eV": -9.275, "lowest_empty_eV": 0.667}, "etchant_with_its_waters": {"molecules": "HF + H₃O⁺ + 3 H₂O", "highest_filled_eV": -12.274, "imaginary_modes_counted_as_real_per_cm": ["30i"]}}, "mechanism": "associative: the centre takes a new group, and the bond breaks afterwards", "lowest_path_found": [{"point": "the reactants' complex", "molecules": "Si₄H₁₀O + HF + H₃O⁺ + 3 H₂O", "free_energy_at_25_C_kJ_per_mol": {"ωB97M-V": 25.4, "PBE0-D3(BJ)": 21.4, "r²SCAN-D4": 24.5, "LC-ωPBE-D3(BJ)": 25.5, "ωB97M-V in C-PCM": 29.1}, "energy_without_thermal_terms_by_ωB97M-V_kJ_per_mol": -34.6, "centre": "Si2", "centre's_charge": 0.46, "centre's_neighbours": [{"atoms": "Si2–Si5", "group": "SiH₃, which leaves", "length_ang": 2.348, "bond_order": 0.98, "charge": 0.4}, {"atoms": "Si2–O1", "group": "OH", "length_ang": 1.702, "bond_order": 0.7, "charge": -0.83, "hydrogen_bonds_accepted": 2, "angle_from_the_leaving_atom": 105}, {"atoms": "Si2–Si3", "group": "SiH₃", "length_ang": 2.353, "bond_order": 0.96, "charge": 0.38, "angle_from_the_leaving_atom": 112}, {"atoms": "Si2–Si4", "group": "SiH₃", "length_ang": 2.353, "bond_order": 0.96, "charge": 0.38, "angle_from_the_leaving_atom": 111}]}, {"point": "saddle 1", "what": "Between the two ends of its descents, Si2–F6 forms, H21 moves from F6 to O7, H28 moves from O9 to O8 and H29 moves from O7 to O10.", "unstable_mode_per_cm": "515i", "that_mode_mostly_changes": ["O7–H29", "O10–H29"], "free_energy_at_25_C_kJ_per_mol": {"ωB97M-V": 81.8, "PBE0-D3(BJ)": 84.2, "r²SCAN-D4": 77.9, "LC-ωPBE-D3(BJ)": 87.1, "ωB97M-V in C-PCM": 99.7}, "energy_without_thermal_terms_by_ωB97M-V_kJ_per_mol": 15.8, "centre": "Si2", "centre's_charge": 0.62, "centre's_neighbours": [{"atoms": "Si2–Si5", "group": "SiH₃, which leaves", "length_ang": 2.412, "bond_order": 0.88, "charge": 0.23}, {"atoms": "Si2–O1", "group": "OH", "length_ang": 1.752, "bond_order": 0.62, "charge": -0.79, "hydrogen_bonds_accepted": 2, "angle_from_the_leaving_atom": 98}, {"atoms": "Si2–Si3", "group": "SiH₃", "length_ang": 2.35, "bond_order": 0.95, "charge": 0.37, "angle_from_the_leaving_atom": 99}, {"atoms": "Si2–Si4", "group": "SiH₃", "length_ang": 2.352, "bond_order": 0.95, "charge": 0.37, "angle_from_the_leaving_atom": 98}, {"atoms": "Si2–F6", "group": "F", "length_ang": 2.018, "bond_order": 0.23, "charge": -0.65, "hydrogen_bonds_accepted": 1, "angle_from_the_leaving_atom": 178}], "other_changing_bonds": [{"atoms": "F6–H21", "length_ang": 1.465, "bond_order": 0.18}, {"atoms": "O7–H21", "length_ang": 1.025, "bond_order": 0.65}, {"atoms": "O7–H29", "length_ang": 1.227, "bond_order": 0.4}, {"atoms": "O8–H28", "length_ang": 1.066, "bond_order": 0.58}, {"atoms": "O9–H28", "length_ang": 1.427, "bond_order": 0.25}, {"atoms": "O10–H29", "length_ang": 1.191, "bond_order": 0.43}]}, {"point": "intermediate 1", "what": "an adduct", "molecules": "Si₄H₁₀OF⁻ + 2 H₃O⁺ + 2 H₂O", "free_energy_at_25_C_kJ_per_mol": {"ωB97M-V": 81.7, "PBE0-D3(BJ)": 84.8, "r²SCAN-D4": 79.7, "LC-ωPBE-D3(BJ)": 89.7, "ωB97M-V in C-PCM": 99.8}, "energy_without_thermal_terms_by_ωB97M-V_kJ_per_mol": 9.6, "centre": "Si2", "centre's_charge": 0.68, "centre's_neighbours": [{"atoms": "Si2–Si5", "group": "SiH₃, which leaves", "length_ang": 2.439, "bond_order": 0.84, "charge": 0.19}, {"atoms": "Si2–O1", "group": "OH", "length_ang": 1.775, "bond_order": 0.58, "charge": -0.78, "hydrogen_bonds_accepted": 2, "angle_from_the_leaving_atom": 94}, {"atoms": "Si2–Si3", "group": "SiH₃", "length_ang": 2.356, "bond_order": 0.94, "charge": 0.35, "angle_from_the_leaving_atom": 96}, {"atoms": "Si2–Si4", "group": "SiH₃", "length_ang": 2.357, "bond_order": 0.94, "charge": 0.35, "angle_from_the_leaving_atom": 95}, {"atoms": "Si2–F6", "group": "F", "length_ang": 1.86, "bond_order": 0.32, "charge": -0.64, "hydrogen_bonds_accepted": 1, "angle_from_the_leaving_atom": 176}]}, {"point": "saddle 2", "what": "Between the two ends of its descents, Si2–Si5 breaks, H11 moves from O10 to O1 and H24 moves from O1 to Si5.", "unstable_mode_per_cm": "48i", "that_mode_mostly_changes": ["Si2–Si5", "Si5–H24"], "free_energy_at_25_C_kJ_per_mol": {"ωB97M-V": 119.1, "PBE0-D3(BJ)": 126.0, "r²SCAN-D4": 125.9, "LC-ωPBE-D3(BJ)": 141.4, "ωB97M-V in C-PCM": 142.6}, "energy_without_thermal_terms_by_ωB97M-V_kJ_per_mol": 51.1, "centre": "Si2", "centre's_charge": 1.11, "centre's_neighbours": [{"atoms": "Si2–Si5", "group": "SiH₃, which leaves", "length_ang": 3.696, "bond_order": 0.07, "charge": -0.22}, {"atoms": "Si2–O1", "group": "OH", "length_ang": 1.675, "bond_order": 0.69, "charge": -0.87, "hydrogen_bonds_accepted": 1, "angle_from_the_leaving_atom": 62}, {"atoms": "Si2–Si3", "group": "SiH₃", "length_ang": 2.361, "bond_order": 0.93, "charge": 0.33, "angle_from_the_leaving_atom": 81}, {"atoms": "Si2–Si4", "group": "SiH₃", "length_ang": 2.358, "bond_order": 0.94, "charge": 0.34, "angle_from_the_leaving_atom": 79}, {"atoms": "Si2–F6", "group": "F", "length_ang": 1.638, "bond_order": 0.61, "charge": -0.59, "hydrogen_bonds_accepted": 0, "angle_from_the_leaving_atom": 163}], "other_changing_bonds": [{"atoms": "O1–H11", "length_ang": 1.51, "bond_order": 0.19}, {"atoms": "Si5–H24", "length_ang": 2.287, "bond_order": 0.17}, {"atoms": "O10–H11", "length_ang": 1.034, "bond_order": 0.63}]}, {"point": "the products' complex", "molecules": "Si₃H₇OF + SiH₄ + H₃O⁺ + 3 H₂O", "free_energy_at_25_C_kJ_per_mol": {"ωB97M-V": -88.6, "PBE0-D3(BJ)": -63.6, "r²SCAN-D4": -71.7, "LC-ωPBE-D3(BJ)": -73.5, "ωB97M-V in C-PCM": -83.8}, "energy_without_thermal_terms_by_ωB97M-V_kJ_per_mol": -143.4, "centre": "Si2", "centre's_charge": 1.11, "centre's_neighbours": [{"atoms": "Si2–Si5", "group": "SiH₄, which leaves", "length_ang": 4.34, "bond_order": 0, "charge": 0.57}, {"atoms": "Si2–O1", "group": "OH", "length_ang": 1.646, "bond_order": 0.78, "charge": -0.87, "hydrogen_bonds_accepted": 1}, {"atoms": "Si2–Si3", "group": "SiH₃", "length_ang": 2.359, "bond_order": 0.94, "charge": 0.33}, {"atoms": "Si2–Si4", "group": "SiH₃", "length_ang": 2.355, "bond_order": 0.95, "charge": 0.35}, {"atoms": "Si2–F6", "group": "F", "length_ang": 1.642, "bond_order": 0.6, "charge": -0.59, "hydrogen_bonds_accepted": 0}], "imaginary_modes_counted_as_real_per_cm": ["111i"]}], "barrier": {"at_25_C_kJ_per_mol": {"ωB97M-V": 119.1, "PBE0-D3(BJ)": 126.0, "r²SCAN-D4": 125.9, "LC-ωPBE-D3(BJ)": 141.4, "ωB97M-V in C-PCM": 142.6}, "range_over_the_methods_kJ_per_mol": 23.5, "that_range_as_percent_of_ωB97M-V's_barrier": 20, "by_ωB97M-V_it_runs": "from the separate reactants to saddle 2", "its_parts_by_ωB97M-V_kJ_per_mol": {"energy_in_a_vacuum": 143.3, "the_continuum": -92.3, "zero_point_energy": 13.6, "thermal_enthalpy": -0.6, "minus_T_times_entropy": 55.0}, "the_same_rise_by_the_structures'_B3LYP-D4_kJ_per_mol": 133.6}, "rates": [{"celsius": 25, "barrier_by_ωB97M-V_kJ_per_mol": 119.1, "log10_of_the_rate_per_second_with_1_mol_per_L_of_etchant_with_its_parts_together": {"ωB97M-V": -8.1, "PBE0-D3(BJ)": -9.3, "r²SCAN-D4": -9.3, "LC-ωPBE-D3(BJ)": -12.0, "ωB97M-V in C-PCM": -12.2}}, {"celsius": 80, "barrier_by_ωB97M-V_kJ_per_mol": 129.5, "log10_of_the_rate_per_second_with_1_mol_per_L_of_etchant_with_its_parts_together": {"ωB97M-V": -6.3, "PBE0-D3(BJ)": -7.3, "r²SCAN-D4": -7.3, "LC-ωPBE-D3(BJ)": -9.6, "ωB97M-V in C-PCM": -9.8}}], "another_path": {"mechanism": "direct: no adduct of the new group was found to lie on the path", "points": ["the reactants' complex", {"point": "saddle 3", "what": "Between the two ends of its descents, Si2–F6 forms, Si2–Si5 breaks, H24 moves from O1 to Si5, H25 moves from F6 to O8 and H28 moves from O9 to O1.", "unstable_mode_per_cm": "70i", "that_mode_mostly_changes": ["Si2–Si5", "Si5–H24"], "free_energy_at_25_C_kJ_per_mol": {"ωB97M-V": 123.0, "PBE0-D3(BJ)": 132.2, "r²SCAN-D4": 130.6, "LC-ωPBE-D3(BJ)": 146.4, "ωB97M-V in C-PCM": 149.8}, "energy_without_thermal_terms_by_ωB97M-V_kJ_per_mol": 55.9, "centre": "Si2", "centre's_charge": 1.07, "centre's_neighbours": [{"atoms": "Si2–Si5", "group": "SiH₃, which leaves", "length_ang": 3.629, "bond_order": 0.09, "charge": -0.25}, {"atoms": "Si2–O1", "group": "OH", "length_ang": 1.672, "bond_order": 0.7, "charge": -0.87, "hydrogen_bonds_accepted": 1, "angle_from_the_leaving_atom": 63}, {"atoms": "Si2–Si3", "group": "SiH₃", "length_ang": 2.357, "bond_order": 0.93, "charge": 0.34, "angle_from_the_leaving_atom": 90}, {"atoms": "Si2–Si4", "group": "SiH₃", "length_ang": 2.354, "bond_order": 0.94, "charge": 0.35, "angle_from_the_leaving_atom": 75}, {"atoms": "Si2–F6", "group": "F", "length_ang": 1.663, "bond_order": 0.57, "charge": -0.56, "hydrogen_bonds_accepted": 1, "angle_from_the_leaving_atom": 162}], "other_changing_bonds": [{"atoms": "O1–H24", "length_ang": 1.026, "bond_order": 0.65}, {"atoms": "O1–H28", "length_ang": 1.503, "bond_order": 0.2}, {"atoms": "Si5–H24", "length_ang": 2.269, "bond_order": 0.18}, {"atoms": "O9–H28", "length_ang": 1.037, "bond_order": 0.63}], "other_imaginary_modes_counted_as_real_per_cm": ["27i"]}, "the products' complex"], "barrier_at_25_C_kJ_per_mol": {"ωB97M-V": 123.0, "PBE0-D3(BJ)": 132.2, "r²SCAN-D4": 130.6, "LC-ωPBE-D3(BJ)": 146.4, "ωB97M-V in C-PCM": 149.8}}, "net_reaction": {"about": "That bond's reaction with the neutral reagent, between separate molecules in the continuum with no explicit water, each at 1 mol/L but for water, which is pure. Against eight measured equilibria, ωB97M-V's net reactions are 28 kJ/mol (109%) too favourable for the four in which HF replaces a borate's OH, and 6 (47%) off on average for the rest. Against the NBS tables (Wagman et al., J. Phys. Chem. Ref. Data 11, Suppl. 2, 1982), ωB97M-V in SMD hydrates a lone HF 14 kJ/mol (43%) too weakly, and a water 4 kJ/mol (16%) too strongly, which by itself makes the side with HF too high.", "smiles": "F + O[Si]([SiH3])([SiH3])[SiH3] >> O[Si](F)([SiH3])[SiH3] + [SiH4]", "free_energy_at_25_C_kJ_per_mol": {"ωB97M-V": -133.3, "PBE0-D3(BJ)": -108.3, "r²SCAN-D4": -126.1, "LC-ωPBE-D3(BJ)": -116.9, "CCSD(T)": -126.3, "ωB97M-V in C-PCM": -134.7}, "energy_without_thermal_terms_by_ωB97M-V_kJ_per_mol": -126.2}, "other_saddles_or_held_points": {"about": "These are the structures' own B3LYP-D4 energies, with no thermal terms, above the reactants' complex. None is on the paths above.", "list": [{"between": ["the reactants' complex", "an adduct"], "is_a_saddle": true, "energy_kJ_per_mol": 37.9, "changing_bonds_ang": ["Si–F 2.33", "F–H 1.19", "O–H 1.16"]}, {"between": ["the reactants' complex", "a side reaction's product"], "is_a_saddle": true, "energy_kJ_per_mol": 47.0, "changing_bonds_ang": ["O–Si 1.82", "O–H 1.12", "Si–O 2.50", "F–H 1.25", "F–H 1.36", "O–H 1.06"]}, {"between": ["the products' complex", "an intermediate with the bond broken and a new group on the centre"], "is_a_saddle": true, "energy_kJ_per_mol": 110.4, "changing_bonds_ang": ["O–H 1.11", "O–H 1.41", "Si–H 2.01", "O–H 1.07"]}, {"between": ["the products' complex", "an adduct"], "is_a_saddle": true, "energy_kJ_per_mol": 115.9, "changing_bonds_ang": ["Si–Si 3.30", "Si–H 2.20", "O–H 1.45", "O–H 1.03", "O–H 1.06"]}, {"between": ["an intermediate with the bond broken and a new group on the centre", "a side reaction's product"], "is_a_saddle": true, "energy_kJ_per_mol": 124.3, "changing_bonds_ang": ["O–H 1.45", "Si–Si 3.64", "O–H 1.05"]}]}, "starts_in_the_search": 7903, "doubts": ["Some of these results are doubtful; see the notes after them."], "series": ["Si–SiH₃, with OH or SiH₃ on the centre, in which what changes is the number of SiH₃ groups on the centre", "Si(OH)–SiH₃, with SiH₃ or GeH₃ on the centre, in which what changes is the number of GeH₃ groups on the centre", "M(OH) with three M′H₃ groups, one of which leaves, in which what changes is the elements M and M′", "Si(SiH₃)(OH)R–SiH₃, in which what changes is the group R on the centre", "Si(SiH₃)₂(OH)–SiH₃ with each etchant"], "structures_ang": {"the separate cluster": ["O 1.769 0.957 -0.796", "Si 0.400 0.199 -0.180", "Si 0.738 -2.098 -0.523", "Si 0.139 0.630 2.121", "Si -1.545 0.896 -1.312", "H 1.812 1.925 -0.749", "H 1.955 -2.570 0.191", "H -0.440 -2.839 0.001", "H 0.890 -2.403 -1.970", "H 1.317 0.153 2.893", "H -0.026 2.088 2.373", "H -1.073 -0.075 2.619", "H -1.761 2.358 -1.143", "H -2.724 0.178 -0.758", "H -1.449 0.602 -2.767"], "the reactants' complex": ["O 0.246 0.136 -0.053", "Si -0.852 -0.336 -1.265", "Si -3.040 -0.088 -0.436", "Si -0.518 1.011 -3.165", "Si -0.337 -2.582 -1.716", "F 3.136 -1.451 1.927", "O 2.929 -0.429 -0.228", "O 0.315 1.261 3.486", "O 0.598 -0.937 2.311", "O -0.033 2.547 1.061", "H 0.167 1.071 0.290", "H -3.249 -0.955 0.754", "H -4.024 -0.460 -1.486", "H -3.273 1.326 -0.037", "H -0.755 2.441 -2.833", "H 0.874 0.864 -3.667", "H -1.464 0.603 -4.237", "H -1.248 -3.086 -2.777", "H -0.507 -3.411 -0.494", "H 1.069 -2.702 -2.185", "H 0.400 -0.640 1.364", "H 1.972 -0.178 -0.272", "H 3.094 -1.031 0.972", "H 3.071 -1.060 -0.953", "H 0.144 1.843 2.707", "H -0.480 1.317 4.040", "H 1.565 -1.187 2.310", "H 0.483 -0.058 2.883", "H -0.901 2.945 0.883", "H 0.615 3.228 0.816"], "saddle 1": ["O -1.170 0.257 0.031", "Si 0.155 1.180 -0.649", "Si 1.322 2.564 0.849", "Si 1.250 0.277 -2.525", "Si -1.168 2.849 -1.780", "F 1.215 -0.241 0.315", "O 0.774 -2.680 0.267", "O -1.102 -0.349 2.538", "O -0.285 -2.684 2.842", "O -1.395 -2.321 -0.709", "H -1.402 -2.421 -1.677", "H 1.058 4.015 0.634", "H 2.796 2.365 0.786", "H 0.877 2.235 2.234", "H 2.726 0.209 -2.344", "H 0.987 1.049 -3.773", "H 0.757 -1.111 -2.751", "H -2.057 3.676 -0.905", "H -2.048 2.339 -2.878", "H -0.221 3.808 -2.427", "H 1.069 -1.699 0.281", "H 0.224 -2.894 2.029", "H 1.417 -3.191 -0.252", "H -2.042 0.666 -0.096", "H -0.494 0.278 2.971", "H -1.103 -0.128 1.536", "H 0.343 -2.769 3.579", "H -0.728 -1.336 2.687", "H -0.317 -2.604 -0.289", "H -1.437 -1.340 -0.523"], "intermediate 1": ["O -1.060 0.303 -0.328", "Si 0.547 0.974 -0.674", "Si 1.351 2.693 0.722", "Si 1.980 -0.263 -2.078", "Si -0.254 2.443 -2.449", "F 1.047 -0.183 0.694", "O 0.430 -2.680 1.055", "O -1.823 0.207 2.157", "O -1.200 -1.980 3.133", "O -1.361 -2.243 -0.630", "H -1.293 -1.221 -0.581", "H 1.405 4.022 0.051", "H 2.704 2.421 1.284", "H 0.414 2.823 1.877", "H 1.284 -1.531 -2.449", "H 3.274 -0.645 -1.445", "H 2.294 0.448 -3.349", "H -1.286 3.458 -2.057", "H -0.826 1.766 -3.659", "H 0.912 3.235 -2.950", "H 0.845 -1.782 0.953", "H -0.599 -2.410 2.477", "H 1.127 -3.345 0.936", "H -1.785 0.740 -0.803", "H -1.557 -0.747 2.588", "H -1.354 0.910 2.642", "H -1.974 -2.562 3.211", "H -1.506 0.242 1.189", "H -1.130 -2.514 -1.538", "H -0.606 -2.578 0.019"], "saddle 2": ["O -0.782 -0.735 1.001", "Si 0.107 -2.148 1.136", "Si 1.382 -2.610 -0.796", "Si 1.308 -2.190 3.165", "Si 1.949 1.048 0.910", "F -1.083 -3.272 1.212", "O -0.881 0.468 -2.821", "O -2.416 2.652 -0.076", "O -0.231 2.599 -1.484", "O -2.450 0.086 -0.728", "H -1.807 -0.321 -0.028", "H 2.823 -2.407 -0.504", "H 0.985 -1.718 -1.916", "H 1.176 -4.021 -1.220", "H 1.304 -3.565 3.735", "H 0.690 -1.263 4.149", "H 2.714 -1.782 2.920", "H 3.266 0.522 0.372", "H 2.486 1.853 2.081", "H 1.846 2.235 -0.066", "H -1.263 0.616 -3.703", "H -0.401 1.778 -2.063", "H -0.189 -0.207 -2.936", "H -0.087 0.010 1.001", "H -2.321 2.835 0.875", "H -3.111 3.252 -0.396", "H 0.548 2.400 -0.892", "H -1.055 2.706 -0.893", "H -1.927 0.133 -1.588", "H -2.580 1.044 -0.447"], "the products' complex": ["O -0.985 0.867 0.523", "Si -2.302 0.218 -0.223", "Si -2.768 -1.968 0.533", "Si -2.001 0.521 -2.538", "Si 1.387 -2.032 0.182", "F -3.598 1.125 0.219", "O 2.074 0.906 -2.358", "O 1.193 2.010 -0.221", "O 2.478 1.345 1.946", "O -0.035 0.480 2.904", "H 0.000 -0.461 3.136", "H -1.874 -2.937 -0.150", "H -2.561 -2.060 2.002", "H -4.179 -2.305 0.213", "H -0.861 -0.312 -2.999", "H -1.709 1.950 -2.826", "H -3.230 0.112 -3.264", "H 2.590 -1.217 0.477", "H 0.665 -1.450 -0.974", "H 1.800 -3.420 -0.144", "H 2.014 1.508 -3.118", "H 2.940 2.061 2.413", "H 1.516 0.146 -2.594", "H 0.497 -2.049 1.367", "H 0.288 1.594 -0.013", "H 1.784 1.775 0.569", "H 3.138 0.640 1.829", "H 1.558 1.562 -1.072", "H -0.715 0.660 1.478", "H 0.894 0.730 2.703"], "saddle 3": ["O -0.993 -0.154 -0.304", "Si 0.183 0.563 -1.251", "Si 1.173 2.446 -0.236", "Si -0.480 0.789 -3.499", "Si -3.045 2.216 -1.136", "F 1.359 -0.613 -1.215", "O 0.310 -3.613 1.295", "O 2.290 -1.977 0.927", "O -0.766 -1.275 1.963", "O 1.567 -0.379 2.839", "H 1.857 -0.595 3.742", "H 2.537 2.647 -0.792", "H 1.279 2.227 1.232", "H 0.360 3.659 -0.493", "H 0.679 0.496 -4.387", "H -0.929 2.180 -3.751", "H -1.575 -0.163 -3.812", "H -4.116 2.622 -0.132", "H -3.937 2.068 -2.360", "H -2.493 3.601 -1.433", "H -0.044 -4.053 0.503", "H -0.497 -2.221 1.757", "H 0.417 -4.309 1.965", "H -1.812 0.455 -0.412", "H 2.062 -1.497 0.093", "H 1.585 -2.707 1.036", "H 0.039 -0.863 2.403", "H -0.873 -0.800 1.048", "H 1.742 0.570 2.718", "H 2.125 -1.321 1.691"]}, "notes_on_the_results": {"doubts": ["For the products' complex: a further imaginary mode of 111i cm⁻¹ remained, though it was pushed along that mode and relaxed again."]}, "run_times": ["search by a learned potential (OrbMol-v2) plus a model of solvation (30 atoms): 710 s on 32 vCPUs (Intel Xeon).", "convergence of saddles, with the descents to their ends, by B3LYP-D4 in C-PCM water, in PySCF, 12 runs (30 atoms): 395 to 2,671 s each on 8 vCPUs (AMD EPYC, Intel Xeon).", "relaxation of the lowest candidates by B3LYP-D4 in C-PCM water, in PySCF, 4 runs (30 atoms): 191 to 3,129 s each on 8 vCPUs (AMD EPYC, Intel Xeon).", "vibrations by B3LYP-D4 in C-PCM water, in PySCF, 6 runs (30 atoms): 468 to 694 s each on 32 vCPUs (AMD EPYC, Intel Xeon).", "def2-TZVPD single points in PySCF, in four functionals in SMD water, and in ωB97M-V also in C-PCM and a vacuum, 13 runs (2 to 30 atoms): 11 to 1,376 s each on 4 vCPUs (AMD EPYC, Intel Xeon).", "search by a learned potential (OrbMol-v2) plus a model of solvation, 3 runs (12 to 15 atoms): 21 to 392 s each on 16 vCPUs (AMD EPYC, Intel Xeon).", "relaxation of the lowest candidates by B3LYP-D4 in C-PCM water, in PySCF, 5 runs (2 to 15 atoms): 12 to 165 s each on 4 vCPUs (AMD EPYC, Intel Xeon).", "vibrations by B3LYP-D4 in C-PCM water, in PySCF (15 atoms): 125 s on 16 vCPUs (AMD EPYC).", "vibrations by B3LYP-D4 in C-PCM water, in PySCF, 4 runs (2 to 15 atoms): 7 to 311 s each on 4 vCPUs (AMD EPYC).", "search by a learned potential (OrbMol-v2) plus a model of solvation, 2 runs (2 to 5 atoms): 11 to 16 s each on 4 vCPUs (AMD EPYC)."]}